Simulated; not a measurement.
{"formula": "Rh3PtGa2", "space_group": "Pmc2_1", "property": "relaxed structure and formation energy", "method": {"name": "r²SCAN", "program": "dft", "known_error": "On alloys and other crystals with few anions or none in our tests, it missed measured formation enthalpies by 0.05 eV per atom and volumes by 1.5% on average. Its competing phases and elements may have used any of our builds. Put on one zero, their energies agreed within 0.13 meV per atom in nine of ten, but about one magnetic run in fifty ended in another state."}, "notes": ["A learned potential took the relaxation's first steps, and DFT finished it. No distortion of lower symmetry was looked for, except any that an order of spins or orbitals brings, so the crystal may be unstable against one.", "The values with spin–orbit coupling rest on a further run, with no atom moved. All the others leave it out.", "The hull is built from a list of measured and predicted phases of these elements, in the same method. Most of those were relaxed by a learned potential and then loosely by DFT, which in a few left the potential's cell as it was.", "In our tests the cohesive energies of 22 transition metals missed by 0.4 eV per atom on average, and a compound carries its elements' errors in proportion.", "The states at the Fermi level are averaged over about 0.1 eV.", "A label such as Rh1 counts that element's sites, in the structure's order.", "The formation energy is relative to fcc Rh, fcc Pt and α-Ga.", "Our list of phases has no other structure of this formula, so none was compared."], "structure": {"cell": {"a": 4.098, "b": 7.716, "c": 5.316}, "sites": [["Rh", "2a", 0, 0.0289, 0], ["Rh", "2a", 0, 0.3186, 0.3642], ["Rh", "2b", 0.5, 0.1807, 0.705], ["Pt", "2b", 0.5, 0.4687, 0.0712], ["Ga", "2a", 0, 0.344, 0.844], ["Ga", "2b", 0.5, 0.1451, 0.2299]], "relaxed_in": "r²SCAN", "before_relaxation": {"source": "a calculated one from the Alexandria database", "space_group": "Pmc2_1", "cell": {"a": 4.14, "b": 7.796, "c": 5.37}, "sites": [["Rh", "2a", 0, 0.0282, 0], ["Rh", "2a", 0, 0.319, 0.3636], ["Rh", "2b", 0.5, 0.181, 0.7049], ["Pt", "2b", 0.5, 0.47, 0.0709], ["Ga", "2a", 0, 0.3443, 0.8444], ["Ga", "2b", 0.5, 0.1456, 0.229]]}}, "values": {"formation_energy_eV_per_atom": -0.518, "energy_above_hull_meV_per_atom": 0, "cohesive_energy_eV_per_atom": 5.13, "band_gap_eV": 0.0, "states_at_fermi_level_per_eV_per_atom": 0.64, "unenhanced_sommerfeld_coefficient_mJ_per_K2_per_mol_of_atoms": 1.5, "density_g_per_cm3": 12.71, "volume_Å3_per_atom": 14.01, "magnetic_order": "none", "formation_energy_with_spin_orbit_eV_per_atom": -0.509, "band_gap_with_spin_orbit_eV": 0.0, "states_at_fermi_level_with_spin_orbit_per_eV_per_atom": 0.64, "dimensions_of_bonding": 3, "is_polar": true, "nearest_neighbours_Å": {"Rh–Ga": 2.52, "Pt–Ga": 2.57}, "neighbours": {"Rh1": "5 Ga (2 at 2.55, 1 at 2.57 and 2 at 2.84 Å) and 8 Rh at 2.70 to 2.96 Å", "Rh2": "5 Ga at 2.55 to 2.77 Å, 4 Rh (1 at 2.78, 2 at 2.93 and 1 at 2.96 Å) and 4 Pt (2 at 2.82 and 2 at 2.85 Å)", "Rh3": "5 Ga (3 at 2.52, 1 at 2.54 and 1 at 2.80 Å), 2 Pt at 2.80 and 2.95 Å and 6 Rh (4 at 2.83 and 2 at 2.93 Å)", "Pt": "5 Ga (2 at 2.57, 1 at 2.64 and 2 at 2.90 Å), 2 Pt at 2.70 Å and 6 Rh at 2.80 to 2.95 Å", "Ga1": "6 Rh at 2.52 to 2.77 Å and 4 Pt (2 at 2.57 and 2 at 2.90 Å)", "Ga2": "9 Rh at 2.52 to 2.84 Å and 1 Pt at 2.64 Å"}, "shortest_distances_of_other_pairs_Å": {"Ga–Ga": 3.28}, "lowest_mixture_of_other_formulas": [{"formula": "Rh2Ga", "space_group": "Pnma", "share_of_atoms": 0.5, "formation_energy_eV_per_atom": -0.487, "structure_is_from": "Alexandria"}, {"formula": "RhPtGa", "space_group": "Pnma", "share_of_atoms": 0.5, "formation_energy_eV_per_atom": -0.548, "structure_is_by_analogy": true}], "energy_above_that_mixture_meV_per_atom": 0}, "notes_on_the_results": {"notes": ["The relaxed crystal is itself among the listed phases, one from Alexandria.", "No lower state came from starting with parallel or opposed spins."]}, "run_times": {"relaxation_and_ground_state": ["The learned potential PET-MAD, first guess at the structure, which DFT may not use (12 atoms): 14 s on 4 vCPUs (AMD EPYC).", "r²SCAN single point, 9 runs (12 atoms): from 19 s (210 k-points, light settings) to 50 s (210 k-points, spin-polarised, light settings) on 4 vCPUs (AMD EPYC), summing to 5.4 min.", "r²SCAN single point, 3 runs (12 atoms, 210 k-points, spin-polarised, light settings): 16 to 17 s each on 16 vCPUs (AMD EPYC), summing to 50 s.", "r²SCAN relaxation (12 atoms, 240 k-points, 5 steps): 17 s on 16 vCPUs (AMD EPYC).", "r²SCAN single point with band energies (12 atoms, 280 k-points, bands at 240 k-points): 24 s on 16 vCPUs (AMD EPYC).", "r²SCAN single point with density of states (12 atoms, 108 k-points, 864-point k-mesh for the density of states): 17 s on 16 vCPUs (AMD EPYC).", "r²SCAN+SOC single point with density of states (12 atoms, 108 k-points, 864-point k-mesh for the density of states): 55 s on 16 vCPUs (AMD EPYC).", "Together these used 66 vCPU-minutes."]}}